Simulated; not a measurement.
{"formula": "Nb2O5", "space_group": "P1", "property": "point defect", "of": {"defect": "V on Nb's site", "site": ["Nb", "1a", 0.9405, 0.3532, 0.5325]}, "method": {"name": "r²SCAN supercell at one k-point, searched from several starting structures in PBEsol, corrected for its size, and set against HSE06's band edges", "program": "VASP 6.6.1, with our DFT code for the band edges and the permittivity, and pydefect 0.10.1 for the correction", "known_error": "Twenty-nine levels of Ti to Cu, nearly all in tetrahedral semiconductors, were 0.2 eV from measured ones on average, but both in gaps of over 3.5 eV were 0.8 too high; formation energies were 0.5 eV off for Schottky and Frenkel pairs, nearly all in halides, and a like calculation of neutral oxygen vacancies was 0.8 eV off."}, "notes": ["Charges from +2 to −2 were calculated, in a supercell of 168 atoms whose images lie 11.4 Å apart. There, at one mean-value k-point, away from Γ, VASP relaxed 24 defect structures with PBEsol, and then, with r²SCAN, the best at each charge that the defect held. A relaxation stops, often at its first step in the second functional, once it is predicted to gain under 4 meV more in the first or 8 meV in the second, and that gain is counted. One that runs out of steps may have up to 50 meV left. The size correction (after Kumagai and Oba) uses a static permittivity of 25 to 42 by axis. Of three sites it is on the one that is lowest at a charge of 0, by 0.39 and 0.53 eV in PBEsol. Its other charges were started only there, and on another site its levels may differ. Of the 16 sites that Nb has, only three were calculated.", "An electron that might trap itself beside it wasn't sought. Only the nearest neighbours are listed, so longer bonds may be left out.", "The remaining notes are on the crystal's structure and ground state.", "The gap in r²SCAN is typically 20 to 30% too narrow, by our tests."], "caution": "Some of these results are doubtful; see the notes after them.", "values": {"stable_charges": null, "transition_levels": null}, "structure": {"cell": {"a": 3.809, "b": 14.487, "c": 15.202, "alpha": 104.89, "beta": 97.24, "gamma": 97.51}, "sites": [["Nb", "1a", 0, 0, 0], ["Nb", "1a", 0.008, 0.8072, 0.262], ["Nb", "1a", 0.0754, 0.6235, 0.5349], ["Nb", "1a", 0.1689, 0.0757, 0.2613], ["Nb", "1a", 0.2097, 0.8895, 0.5351], ["Nb", "1a", 0.3432, 0.1587, 0.5313], ["Nb", "1a", 0.423, 0.1159, 0.7341], ["Nb", "1a", 0.5553, 0.3851, 0.7303], ["Nb", "1a", 0.6019, 0.1988, 0.0042], ["Nb", "1a", 0.688, 0.651, 0.7304], ["Nb", "1a", 0.7101, 0.4674, 0.0036], ["Nb", "1a", 0.768, 0.2745, 0.2655], ["Nb", "1a", 0.8255, 0.9214, 0.733], ["Nb", "1a", 0.8357, 0.7285, -0.0005], ["Nb", "1a", 0.928, 0.5461, 0.266], ["Nb", "1a", 0.9405, 0.3532, 0.5325], ["O", "1a", 0.0117, 0.481, 0.5476], ["O", "1a", 0.0267, 0.3696, 0.6881], ["O", "1a", 0.0755, 0.1592, 0.9925], ["O", "1a", 0.0913, 0.0523, 0.1314], ["O", "1a", 0.1092, 0.9524, 0.2643], ["O", "1a", 0.1387, 0.871, 0.4155], ["O", "1a", 0.1511, 0.7612, 0.5462], ["O", "1a", 0.1703, 0.6519, 0.6942], ["O", "1a", 0.2131, 0.4517, 0.9858], ["O", "1a", 0.2555, 0.2392, 0.2746], ["O", "1a", 0.2619, 0.1178, 0.4089], ["O", "1a", 0.3082, 0.0476, 0.5731], ["O", "1a", 0.3274, 0.9517, 0.7067], ["O", "1a", 0.3563, 0.7397, 0.9881], ["O", "1a", 0.4061, 0.5345, 0.2771], ["O", "1a", 0.4386, 0.3228, 0.5587], ["O", "1a", 0.4579, 0.227, 0.6925], ["O", "1a", 0.5049, 0.1567, 0.8565], ["O", "1a", 0.5127, 0.0353, 0.9908], ["O", "1a", 0.5456, 0.8228, 0.2799], ["O", "1a", 0.5936, 0.6226, 0.571], ["O", "1a", 0.614, 0.5133, 0.7192], ["O", "1a", 0.6228, 0.4037, 0.85], ["O", "1a", 0.6622, 0.3221, 1.0011], ["O", "1a", 0.677, 0.2222, 0.134], ["O", "1a", 0.6936, 0.1153, 0.273], ["O", "1a", 0.7388, 0.905, 0.5773], ["O", "1a", 0.7534, 0.7935, 0.7177], ["O", "1a", 0.7692, 0.695, 0.8523], ["O", "1a", 0.7851, 0.5934, 0.9846], ["O", "1a", 0.8139, 0.5069, 0.1333], ["O", "1a", 0.8325, 0.3995, 0.2702], ["O", "1a", 0.8555, 0.3051, 0.4093], ["O", "1a", 0.869, 0.1975, 0.5442], ["O", "1a", 0.8972, 0.0771, 0.7213], ["O", "1a", 0.9118, 0.9694, 0.8561], ["O", "1a", 0.9329, 0.8749, 0.9952], ["O", "1a", 0.9397, 0.7677, 0.1322], ["O", "1a", 0.9814, 0.6812, 0.2809], ["O", "1a", 0.9927, 0.5796, 0.4129]], "relaxed_in": "r²SCAN", "starting_structure": "a calculated one from the Materials Project"}, "ground_state": {"method": "r²SCAN", "program": "our DFT code", "energy_above_hull_meV_per_atom": 0, "magnetic_order": "none"}, "notes_on_the_results": {"notes": ["The band edges are HSE06's, by our DFT code, 3.0 eV apart. Aligned by the mean electrostatic potential, HSE06's valence-band top lies 0.64 eV below r²SCAN's, and its conduction-band bottom 0.26 eV above r²SCAN's, whose gap is 2.15 eV with the supercell's settings. Unless it is said below, a deep level stays put while those edges move, so its depth changes by that edge's shift.", "The defect's levels aren't settled, since at a charge of +2 a run didn't finish or didn't settle.", "The study goes on without counting those runs of the defect, so none of the numbers below is settled. That leaves no calculated state at a charge of +2, though one there may be stable. It may lie far lower, so any formation energy below may be far too high, and any charge beyond those that were calculated is a guess. As the Fermi level rises through the gap, the defect's charge goes from +1 to 0, then −1. (+1/0) lies 0.74 eV above the valence-band top and 2.31 eV below the conduction-band bottom: its hole traps itself on a single O (one with 2 Nb neighbours). That comes from the closed shell's own orbital, counted from the band edge, which avoids the self-interaction that spreads such a carrier. This level moves with that edge, so HSE06's shift is no part of its depth. This study doesn't try the perfect crystal, which may trap a hole as deeply by itself. (0/−1) lies 2.68 eV above the valence-band top and 0.37 eV below the conduction-band bottom.", "At a charge of 0, it has 4 O at 1.66 to 1.95 Å, where Nb had 4 O at 1.79 to 2.02 Å. At a charge of −1, with one unpaired electron and 73% of the atoms' spin on one V, it has 4 O at 1.68 to 1.98 Å, where Nb had 4 O at 1.79 to 2.02 Å. At a charge of +1 the defect has the trapped hole. 61% of its orbital is on one O, with 29% in all on four more O nearby. The first O's 2 bonds to Nb, of 1.92 Å, lengthen by 0.11 Å. Farther out, six O at 2.80 to 3.81 Å move most, by 0.22 to 0.29 Å.", "Formation energy, not settled: −0.42 eV with the Fermi level in mid-gap (−1.16 eV at the valence-band top and −0.79 eV at the conduction-band bottom), under the conditions of growth that favour the defect most, with chemical potentials, counted from the elements at 0 K, of −3.75 eV for V and −4.92 eV for Nb, in equilibrium with solid NbVO₅ from the Materials Project. Where the energy is below zero, the defect would form until it had moved the Fermi level.", "At a charge of +1 the defect can capture an electron from the conduction-band bottom, which frees 2.31 eV. Its luminescence isn't settled, since its levels aren't, so these numbers are only for information. The atoms then move, by 3.6 amu^½ Å in mass-weighted distance, and give 1.12 eV to phonons, so the emission peaks at 1.19 eV. Of that relaxation, 0.20 eV is the correction for the cell's size, mostly for the ions' polarisation beyond it. The motion and its forces are only those within the cell. By the forces that set off that motion, the phonons' mean energy is 63 meV, and so the Huang–Rhys factor is 18. That makes the band 0.63 eV wide at half its height in the cold, and 0.68 eV at 300 K. The two states' parabolas cross 0.31 eV up, which is the classical barrier to capture without light. Any error in HSE06's gap passes into these energies.", "At a charge of +2 at least one starting structure didn't settle, or rearranged the whole cell, and is left out. Where V has a partly filled d or f shell, its levels are less sure, since r²SCAN misplaces such a shell.", "Another form of this crystal is 4 meV per atom lower, so this one may be unstable to a distortion that this supercell can't hold."]}, "run_times": {"this_property": ["Our DFT code, r²SCAN single point, 2 runs (56 atoms): 33 s (16 k-points) and 87 s (56 k-points) on 16 vCPUs (Intel Xeon).", "Our DFT code, HSE06 single point with band energies (56 atoms, 10 k-points, bands at 3 k-points): 11 min on 32 vCPUs (Intel Xeon).", "Our DFT code, r²SCAN single point with band energies (56 atoms, 24 k-points, bands at 4 k-points): 13 s on 16 vCPUs (AMD EPYC).", "Our DFT code, r²SCAN DFPT Γ-point phonons, permittivity and Born charges with their ground state (56 atoms, 24 k-points, further k-points of its own for the field's response): 20 min on 16 vCPUs (AMD EPYC).", "pydefect, finite-size charge corrections, 25 runs: 2 to 14 s each on 4 vCPUs, summing to 2.0 min.", "Its runs, timed or not, include those on the perfect crystal, and any on an element, but not those behind its hull of competing phases."]}}